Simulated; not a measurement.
{"material": "I4/mmm In(110) on Fm-3m SrTe(100)", "family": "metals on semiconductors and insulators", "design": {"substrate": "SrTe", "film": "In", "fit": 1}, "method": "One abrupt interface between two stoichiometric slabs in vacuum, at 0 K, with the film strained to the substrate. Indices are on the axes of each space group's standard setting. Each crystal was relaxed beforehand in r²SCAN+rVV10 in VASP. The learned potential PET-MAD ranked its faces and endings, and with D3 chose the arrangement, and but for magnetic metals and some other magnets set the film's thinning and inner displacements and each slab's far face, which DFT holds as they are. r²SCAN+rVV10 in our DFT code (PAW, 480 eV, dipole correction) relaxed up to 6 Å on each side of the interface, and the same atoms of each slab alone, for up to three pairs of endings. The values are those of the pair with the highest work of separation less the cost of its two cuts, which is the potential's less what the bare slabs gain in DFT. Band edges are those of the unstrained bulk crystals in HSE06, plus any spin–orbit shift from r²SCAN in VASP, lined up by the atoms' potentials in each slab's middle, and followed to the interface along any field there.", "check_against_measurements": {"summary": "The barriers were compared with published measurements on 249 pairs, whatever face was measured and with a pair's two barriers related by its measured gap, and were 0.45 eV off for electrons and 0.53 for holes (root mean square), with the largest misses on wide gaps. Their differences between two substrates under one metal beat predicting none, though for electrons only narrowly without the gaps of over 5 eV, but those between two metals on one substrate didn't: they were 0.44 eV off against 0.38, though 70% of those measured at 0.2 eV or more had the right sign. The works were compared with those of 62 pairs, mostly from liquid drops on ceramics or glass and then raised by 28% (the median by which the solid metals' calculated surface energies exceed their liquids' measured surface tensions), and were 0.76 J/m² too high on average, most of all on nitrides, SiC and diamond, and their differences were worse than predicting none (1.04 against 0.54 J/m²). The dipole is unchecked. Where two metals' barriers were calculated to differ by 0.65 eV or more, the measured difference was typically a third of that, so a ranking of metals is the calculation's, and may not hold in real contacts. The 25 electron barriers that were calculated at 0.6 eV or less, with 1.5 eV or more for holes, were 0.5 eV too low on average. About a fifth of the library was added after this comparison: most of its magnets, ordered alloys and semimetals, every crystal of over 24 atoms, and those with Pr, Nd or a noble gas. Eleven electron barriers with those metals, seven of them Cr's, were then 0.77 eV off, or 0.43 without Cr on BN, which was 2.2 eV too low. Three more were stopped unfinished.", "properties": {"electron barrier": {"bar": "missed, with an error in a change of substrate of 0.63 eV, against a bar of 0.40 and 1.31 for predicting no change", "least_change_taken_as_resolved": "0.65 eV"}, "hole barrier": {"bar": "missed, with an error in a change of substrate of 0.80 eV, against a bar of 0.40 and 1.71 for predicting no change", "least_change_taken_as_resolved": "0.8 eV"}}, "failed": {"a barrier's change between two metals on one substrate": "an error of 0.44 eV, against a bar of 0.40 and 0.38 for predicting no change", "work of separation": "an error in a change of 1.04 J/m², against a bar of 0.45 and 0.54 for predicting no change"}}, "warnings": ["Nothing tests how far the two crystals would react in time, or whether this interface could be grown. Other faces, endings or oxygen contents can give very different values."], "caution": "Some of these results are doubtful; see the notes after them.", "substrate": {"formula": "SrTe", "space_group": "Fm-3m", "face": "(100)", "cells_in_the_ending": 1, "outer_planes_before_relaxing": "SrTe, SrTe at 3.3 Å", "on_the_relaxed_bare_face": "each element's outermost atom lies at a depth of 0.0 Å for Te and 0.1 Å for Sr", "hse06_gap_eV": 2.2, "r2scan_rvv10_gap_without_spin_orbit_coupling_eV": 2.1, "spin_orbit_coupling_included": true, "bare_ionisation_energy_eV": 4.61, "bare_electron_affinity_eV": 2.42}, "film": {"formula": "In", "space_group": "I4/mmm", "face": "(110)", "cells_in_the_ending": 1, "outer_planes_before_relaxing": "In, In at 2.3 Å", "note": "The lattice lengths are the unstrained crystal's, and the bare levels the strained film's.", "bare_work_function_eV": 4.1}, "fit": "2 cells of In(110) on 1 of SrTe(100), with [001] along [011], in 22.3 Å² and 22 atoms; the film is strained by +1.0% and +0.1% in the plane and −0.8% along its normal", "values": {"electron_barrier_eV": 1.03, "hole_barrier_eV": 1.17, "work_of_separation_J_per_m2": 0.45, "shortest_distance_across_A": 3.31, "interface_dipole_eV": 0.66}, "standard_errors": {}, "definitions": {"electron_barrier_eV": "The substrate's conduction edge less the Fermi level.", "hole_barrier_eV": "The Fermi level less the substrate's valence edge.", "work_of_separation_J_per_m2": "The energy to part the interface into two relaxed slabs, with the film still strained.", "shortest_distance_across_A": "The shortest distance between an atom of the substrate and one of the film.", "interface_dipole_eV": "How far joining raises the film's levels against the substrate's, from where a common vacuum level puts them."}, "search": ["the learned potential PET-MAD, with D3's dispersion, relaxed 32 placings, and has a work of separation of 0.44 J/m² for this one", "SrTe ends, before relaxing and in one cell of its face, in SrTe, SrTe at 3.3 Å"], "other_endings": [], "bonding": "shortest distance across 3.31 Å (In–Te, the film's atom first); contacts within 1.17 times their covalent radii and 0.7 Å of both atoms' shortest: In–Sr 4.5 per nm² at 3.67 Å", "structure": {"cell_A": [[4.723, 0.0, 0.0], [0.0, 4.723, 0.0], [0.0, 0.0, 43.2]], "symbols": "Sr Te Sr Te Sr Te Sr Te Sr Te Sr Te In In In In In In In In In In", "substrate_atoms": 12, "positions_from_the_learned_potential_A": [[2.37, 2.36, 7.13], [0.0, 0.0, 7.0], [0.01, 0.0, 10.34], [2.36, 2.37, 10.39], [2.36, 2.36, 13.69], [0.0, 0.0, 13.69], [0.0, 0.0, 17.03], [2.36, 2.36, 17.03], [2.36, 2.36, 20.35], [4.72, 0.0, 20.36], [4.68, 0.0, 23.68], [2.32, 2.36, 23.66], [3.49, 2.56, 36.2], [3.49, 0.19, 33.88], [3.49, 2.56, 31.57], [3.5, 0.14, 29.26], [3.49, 2.47, 26.78], [1.13, 0.19, 36.2], [1.13, 2.55, 33.88], [1.13, 0.2, 31.57], [1.19, 2.49, 29.23], [1.07, 0.11, 27.07]], "relaxed_positions_A": [[2.37, 2.36, 7.13], [0.0, 0.0, 7.0], [0.01, 0.0, 10.34], [2.36, 2.37, 10.39], [2.36, 2.36, 13.69], [0.0, 0.0, 13.69], [0.0, 0.0, 17.03], [2.36, 2.36, 17.03], [2.41, 2.36, 20.34], [4.78, -0.0, 20.37], [4.8, -0.01, 23.69], [2.44, 2.35, 23.66], [2.46, 3.46, 36.54], [2.46, 1.1, 34.23], [2.46, 3.46, 31.91], [3.62, -0.08, 29.37], [3.46, 2.3, 26.8], [0.1, 1.1, 36.54], [0.1, 3.46, 34.23], [0.1, 1.1, 31.91], [1.28, 2.26, 29.36], [1.15, -0.09, 27.2]], "largest_force_eV_per_A": 0.021}, "notes_on_the_results": {"known_limit": "Against measurements of liquid metals on crystals with a gap, this method's works of separation did worse than predicting no change. They are those of ideal, clean faces, and can be many times the measured ones, above all on diamond, SiC and nitrides. Our DFT code often warns that a k-mesh, which is shifted off Γ, lacks the crystal's symmetry. For 107 bulk crystals with that warning, the HSE06 gaps were within 0.1 eV of VASP's. Its effect on the slabs is untested. ", "warnings": ["The joined cell has rearranged, moving an atom of In in In by 1.7 Å, and another search could end elsewhere.", "The calculated cell of In differs in shape from its measured one by over 5%, so the fit and the strains may not be the real crystal's.", "In the joined cell, through much of the slab of In, some distances between neighbours have changed by about 0.3 Å beyond any strain, so it may no longer have the structure that is named."]}, "run_times": ["structure search with the learned potential PET-MAD and D3 (22 atoms): 83 s on 16 vCPUs (AMD EPYC).", "r²SCAN+rVV10 potentials and edges of a bulk crystal in our DFT code (2 atoms): 7 s on 16 vCPUs (AMD EPYC).", "HSE06 band edges of a bulk crystal in our DFT code (2 atoms): 7 s on 16 vCPUs (AMD EPYC).", "r²SCAN+rVV10 relaxation of a slab in our DFT code, 3 runs (10 to 22 atoms): 16 to 81 s each on 16 vCPUs (AMD EPYC).", "r²SCAN+rVV10 single point of a slab in our DFT code, 3 runs (10 to 22 atoms): 8 to 37 s each on 16 vCPUs (AMD EPYC)."]}